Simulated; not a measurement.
{"property": "capture of carriers at a defect's level", "host": "α-quartz SiO₂", "formula": "SiO2", "space_group": "P3_221", "defect": "As on a site of Si next to F on a site of O", "symbol": "As_Si–F_O", "level": "(+1/0)", "method": "Every value is calculated by DFT, and not measured, in our plane-wave PAW DFT code. Each is under its method's name: the screened hybrid HSE06; DD-r²SCAN, which is r²SCAN with a share of 1/ε∞ = 0.417 of unscreened exact exchange; the middle-range hybrid HISS; or plain r²SCAN, whose gap is too narrow. The cell has 144 sites, on r²SCAN's lattice, with one mean-value k-point and smooth cutoffs centred on 510 eV (HSE06 and HISS) and 570 eV (DD-r²SCAN and r²SCAN). Each charge's start came from a search of many sites, shapes and spins in r²SCAN and HSE06, on an earlier build. HSE06 relaxed those starts. To find two states that a downhill path joins, one charge's structure is then given the other charge and relaxed. Each method relaxed both states at those spins, and followed each along the line through the minima, with closed shells kept unpolarised. Lower electronic states were searched for at both minima's structures, and not at the other points. The points take a looser SCF tolerance than the default, which moved a test's energy by under 0.2 meV. Where the carrier leaves its orbital on the defect, the difference of the two curves is extended as a straight line. Levels have Kumagai and Oba's correction (Phys. Rev. B 89, 195205), and count from that method's own band edges. The ions beyond the cell are added, as a second vibration that a point charge displaces, to the relaxation energies, Huang–Rhys factors, light, barriers and cross-sections. Cross-sections follow Alkauskas, Yan and Van de Walle (Phys. Rev. B 90, 075202), on each method's anharmonic curves. All take HSE06's electron–phonon coupling with the bands within 26 meV of the edge, uncorrected for the cell's charge, and a point charge's Sommerfeld factor at HSE06's harmonic mean mass. That analysis is by our own code. There is no spin–orbit coupling, dispersion term, vibrational entropy or narrowing of the gap by vibrations.", "lab_check": {"result": "This kind missed most of the marks that were set before it was compared with measurements. Only its levels passed. The figures are HSE06's, mostly for Si, Ge and GaN, and no gate oxide or silicon nitride was checked.", "levels": "Passed in HSE06 and DD-r²SCAN, and missed in the other two. 55 of 57 were found, and missed by 0.13 eV on average (10% of the gap), and by up to 0.67. DD-r²SCAN's missed by 0.13, HISS's by 0.18 and r²SCAN's by 0.28. Differences within a host missed by 0.14 eV, which is 90% of their mean size, though those over 0.2 eV had the right sign in 93% of pairs. The only three in oxides (Ga₂O₃ and ZnO) were all about 0.4 eV too shallow (34 to 71% of their depth). HSE06's gaps of GaN and AlN are 8% too narrow, and the other hybrids' 5 to 16% too wide. Oxides' gaps may be further off.", "relaxation_energies": "Missed. 20 were too large by 0.17 eV on average (53% of the measured mean), as an offset and not a factor, and the other hybrids' were larger still. In GaN about 0.07 eV of that comes from how the measured ones are defined. Changes within a host were good to 28%, and those over 0.1 eV had the right sign in 96% of pairs. Ten phonon energies were 37% too low, largely as they leave out the ions beyond the cell.", "light": "Missed. All 16 energies were too low, by 0.45 eV on average (17%; DD-r²SCAN's missed by 12% and HISS's by 11%) and by up to 1.3 in ZnO, though changes over 0.2 eV within a host all had the right sign. Ten widths in GaN were within 11% on average, but their order was unreliable.", "cross_sections": "Missed badly. 30 of 44 got a value. The 16 that release under three times their relaxation energy were off by a median factor of 10, and by up to 10⁵. The other 14 were off by a median factor of about 6,000, and by up to 10¹⁰ or more, nearly all too low, as were all 7 at attractive centres.", "barriers": "Missed. The cross-sections' own had a value for only 11, which missed by 0.02 eV on average, or as much as their size. Of the 16 classical barriers on the curves, 8 were under 0.1 eV, and the rest were 0.12 to 2.3 eV. So a high barrier or a small cross-section here doesn't show that the real capture is slow."}, "known_error": "A random sample, of 69 levels of 25 defects, was repeated in HSE06 in a cell about twice as large, at one k-point. In gaps over 2 eV the levels moved by 0.3% of the gap on average, the relaxation energies by 1.5% of their mean and the barriers by 5% of theirs. In narrower gaps those were 1.3%, 7% and 27%, the last mostly in a few cases. Cross-sections typically moved under twofold, but at worst by over 10⁵ (in Ge). By the later, fuller set of those repeats, about one in nine distances between the minima, and one in seven Huang–Rhys factors, moved by 10% or more. Searching 26 crossings in all coordinates changed their barriers by about 20% of their mean, and lowered 5 by over 0.1 eV. In a small cell, VASP's HSE06 repeated 172 sums of the two relaxation energies to 0.3% of their mean in the wider gaps, and to 0.5% in the narrower. In one more it ended in another electronic state, and was 55% higher. A barrier that rests on an extended curve is rough. Searching 61 defects again, with three times the random moves, found a lower state at 7 of their 183 stable charges (4%).", "definitions": "Q is the mass-weighted distance along the straight line from the higher charge's minimum (x = 0) to the lower's (x = 1). A charge's relaxation energy is its energy at the other's structure above its own minimum. Its phonon energy is from the cell's curvature along Q about that minimum, and its Huang–Rhys factor counts the phonons in its relaxation. A barrier on the curves is the least classical energy at which the two states meet, with the carrier at its band's edge. Tunnelling or a crossing off the line can make a real activation energy far lower, and a repulsive centre's field adds to it. Marcus's is (released − λ)²/4λ, for the mean relaxation energy λ, where the two are within twofold. A capture is inverted if it releases more than the final charge's relaxation energy. Light's energies are vertical ones, between the level and that band's edge. They're given where they lie in the gap and both charges keep the carrier on the defect, and don't show that it glows. A width is at half height, for a Gaussian. It takes one vibration along the line for all those in the cell, and so is narrower than they would give wherever soft and stiff ones both take part. A cross-section is for direct capture by many phonons alone, into one final structure, and is the coefficient over √(3kT/m), with the density-of-states mass. It leaves out capture through excited or hydrogen-like states, other vibrations, Auger capture and light, so a real one can be far larger. The carrier is taken to be in its band, though many oxides trap holes by themselves. A host's atom between the sites, with an empty site beside it, has sometimes just swung aside by about 1 Å, with its bonds whole. A small v is a vacancy.", "notes_with_values_in_HSE06_unless_they_name_another_method": ["Some of these results are doubtful; see the notes after them."], "band_gap_eV": {"HSE06": 7.82, "DD-r²SCAN": 10.58, "HISS": 8.97, "r²SCAN": 6.61}, "level_above_valence_band_eV": {"HSE06": 1.82, "DD-r²SCAN": 3.45, "HISS": 2.41, "r²SCAN": 1.04}, "distance_between_the_minima_u½Å": {"HSE06": 4.44, "DD-r²SCAN": 4.53, "HISS": 4.65, "r²SCAN": 4.39}, "longest_move_of_an_atom_Å": {"HSE06": 0.32, "DD-r²SCAN": 0.33, "HISS": 0.31, "r²SCAN": 0.33}, "part_of_each_relaxation_energy_from_ions_beyond_the_cell_eV": 0.33, "states": [{"charge": 1, "net_spin_μB": 1, "structure_in_HSE06": "One F lies on a 2-fold site of O, with 1 Si at 1.58 Å. One As lies between the sites, with 3 O at 1.69 to 1.71 Å. A 4-fold site of Si is empty, 1.85 Å from the F and 1.13 Å from the As. Those two atoms are 2.97 Å apart.", "relaxation_energy_eV": {"HSE06": 1.28, "DD-r²SCAN": 1.45, "HISS": 1.42, "r²SCAN": 1.11}, "phonon_energy_meV": {"HSE06": 21, "DD-r²SCAN": 22, "HISS": 21, "r²SCAN": 19}, "Huang_Rhys_factor": {"HSE06": 49.0, "DD-r²SCAN": 54.0, "HISS": 55.0, "r²SCAN": 43.0}}, {"charge": 0, "net_spin_μB": 0, "structure_in_HSE06": "One F lies 0.49 Å from a 2-fold site of O, with 1 Si at 1.56 Å. One As lies between the sites, with 3 O at 1.75 to 1.78 Å. A 4-fold site of Si is empty, 1.98 Å from the F and 1.21 Å from the As. Those two atoms are 3.18 Å apart.", "relaxation_energy_eV": {"HSE06": 1.54, "DD-r²SCAN": 1.72, "HISS": 1.7, "r²SCAN": 1.44}, "phonon_energy_meV": {"HSE06": 23, "DD-r²SCAN": 24, "HISS": 24, "r²SCAN": 23}, "Huang_Rhys_factor": {"HSE06": 55.0, "DD-r²SCAN": 60.0, "HISS": 60.0, "r²SCAN": 51.0}}], "electron_capture": {"reaction": "As_Si–F_O(+1) + e⁻ → As_Si–F_O(0)", "centre": "attractive", "energy_released_eV": {"HSE06": 6.0, "DD-r²SCAN": 7.13, "HISS": 6.56, "r²SCAN": 5.57}, "barrier_on_the_curves_eV": {"HSE06": "over 2.5", "DD-r²SCAN": "over 2.5", "HISS": "over 2.5", "r²SCAN": "over 2.5"}, "Marcus's_barrier_eV": {"HSE06": "over 2.5", "DD-r²SCAN": "over 2.5", "HISS": "over 2.5", "r²SCAN": "over 2.5"}, "emitted_light_eV": {"HSE06": 4.46, "DD-r²SCAN": 5.42, "HISS": 4.87, "r²SCAN": 4.13}, "its_width_at_0_K_eV": {"HSE06": 0.62, "DD-r²SCAN": 0.65, "HISS": 0.64, "r²SCAN": 0.61}, "absorbed_light_that_frees_the_carrier_eV": {"HSE06": 7.28, "DD-r²SCAN": 8.58, "HISS": 7.98}, "doubts_on_the_cross_section": "In HSE06 the capture releases over three times its relaxation energy, where one vibration gives far too little, and other routes usually take over. An attractive centre often captures much faster through its hydrogen-like states.", "direct_multiphonon_cross_section_at_300_K_cm²": {"HSE06": "under 1e-24", "DD-r²SCAN": "under 1e-24", "HISS": "under 1e-24", "r²SCAN": "under 1e-24"}, "in_HSE06": {"coupling_eV_per_u½Å": 0.012, "coupling_taken_at": "As_Si–F_O(0)", "Sommerfeld_factor_at_300_K": 25.0}}, "hole_capture": {"reaction": "As_Si–F_O(0) + h⁺ → As_Si–F_O(+1)", "centre": "neutral", "energy_released_eV": {"HSE06": 1.82, "DD-r²SCAN": 3.45, "HISS": 2.41, "r²SCAN": 1.04}, "barrier_on_the_curves_eV": {"HSE06": 0.08, "r²SCAN": 0.0}, "Marcus's_barrier_eV": {"HSE06": 0.03, "DD-r²SCAN": 0.55, "HISS": 0.12, "r²SCAN": 0.01}, "emitted_light_eV": {"HSE06": 0.54, "DD-r²SCAN": 2.0, "HISS": 0.99}, "its_width_at_0_K_eV": {"DD-r²SCAN": 0.58, "HISS": 0.58}, "absorbed_light_that_frees_the_carrier_eV": {"HSE06": 3.37, "DD-r²SCAN": 5.17, "HISS": 4.11, "r²SCAN": 2.48}, "doubts_on_the_cross_section": "The coupling along the line is very weak, as it is where symmetry forbids it, so other vibrations, or a band just past the edge, may carry the capture. With the coupling at As_Si–F_O(0) instead, HSE06 gives 2.5e-18 cm².", "direct_multiphonon_cross_section_at_300_K_cm²": {"HSE06": 1.4e-16, "DD-r²SCAN": 9.3e-23, "HISS": 6.9e-18, "r²SCAN": 7.9e-16}, "its_range_among_the_hybrids_in_decades": 6.2, "in_HSE06": {"coupling_eV_per_u½Å": 0.0029, "coupling_taken_at": "As_Si–F_O(+1)", "Sommerfeld_factor_at_300_K": 1.0, "coefficient_at_300_K_cm³_per_s": 8.1e-10, "cross_section_cm²": {"150 K": 1.5e-16, "450 K": 1.5e-16}, "its_activation_energy_near_300_K_eV": 0.0}}, "agreement_between_methods": {"the_level_lies": {"in the gap's lower half": "HSE06, DD-r²SCAN, HISS and r²SCAN"}, "the_lower_barrier_on_the_curves_is": {"the hole's": "HSE06, DD-r²SCAN, HISS and r²SCAN"}, "the_electron's_capture_is": {"inverted": "HSE06, DD-r²SCAN, HISS and r²SCAN"}, "the_hole's_capture_is": {"inverted": "HSE06, DD-r²SCAN and HISS", "not inverted": "r²SCAN"}, "range_of_λ_among_the_hybrids_as_percent_of_its_mean": 11}, "atoms_in_HSE06": {"orbital_that_takes_the_carrier": "By Löwdin's projections at x = 0.5 and one k-point, which can make like atoms differ, it has 43% on As1 (mostly s), 14% on O2 (mostly p), 13% on O3 (mostly p), 13% on O1 (mostly p) and 8% on O4 (mostly p), and 0% on the half of the atoms that is furthest from the defect.", "bonds_and_near_distances_that_change_most_Å_from_+1_to_0": ["O1–As1 1.712 → 1.784", "O3–As1 1.701 → 1.767", "O2–As1 1.687 → 1.752", "O1–Si3 1.660 → 1.611", "Si4–O2 1.660 → 1.611", "Si2–O3 1.672 → 1.624"], "columns": "atom | place at x = 0, in Å from the defect's middle | move to x = 1, in Å | moments at x = 0 and 1, in μB | Bader charges likewise", "nearest_atoms": ["F1 | -1.00 0.64 -1.08 | -0.10 0.22 0.04 | 0.00 0.00 | -0.87 -0.87", "As1 | 0.87 -0.58 0.88 | 0.09 -0.15 -0.08 | 0.40 0.00 | 2.35 1.94", "Si1 | -2.42 0.25 -1.66 | -0.02 0.06 0.03 | 0.00 0.00 | 3.36 3.36", "O1 | 0.34 0.97 1.38 | 0.03 -0.10 -0.05 | 0.13 0.00 | -1.36 -1.47", "O2 | 1.43 -0.51 -0.71 | -0.23 0.10 -0.20 | 0.13 0.00 | -1.37 -1.46", "O3 | -0.56 -1.50 0.77 | -0.09 0.04 -0.08 | 0.15 0.00 | -1.35 -1.46", "O4 | 2.73 -0.89 2.67 | 0.13 -0.10 0.24 | 0.11 0.00 | -1.63 -1.69", "Si2 | -1.45 -2.13 2.04 | 0.02 0.03 -0.07 | 0.01 0.00 | 3.34 3.34", "Si3 | 1.22 2.22 2.04 | -0.03 -0.12 -0.05 | 0.01 0.00 | 3.34 3.34", "Si4 | 2.60 0.18 -1.67 | -0.12 0.00 -0.03 | 0.01 0.00 | 3.35 3.34"]}, "curves_in_HSE06": {"columns": "x | Q in u½Å | the cell's energy in eV above its own minimum, of As_Si–F_O(+1) | of As_Si–F_O(0). Brackets mark a point that the curve leaves out, as one charge's electrons are changing their state there or before it, and a dash one that wasn't obtained.", "points": ["-1.52 | -6.75 | 2.618 | 6.818", "-1.14 | -5.07 | 1.417 | 5.065", "-0.76 | -3.39 | 0.613 | 3.547", "-0.38 | -1.69 | 0.147 | 2.239", "0.00 | 0.00 | 0.000 | 1.211", "0.25 | 1.11 | 0.061 | 0.694", "0.50 | 2.22 | 0.242 | 0.313", "0.75 | 3.33 | 0.539 | 0.079", "1.00 | 4.44 | 0.949 | 0.000", "1.33 | 5.92 | 1.654 | 0.144", "1.68 | 7.45 | (2.506) | 0.602", "2.03 | 9.02 | – | 1.398", "2.41 | 10.69 | – | 2.594"]}, "host_crystal": {"primitive_cell_Å": ["4.9192 0.0000 0.0000", "-2.4596 4.2602 0.0000", "0.0000 0.0000 5.4160"], "supercell_matrix": [[-2, 1, 0], [-2, -3, 0], [2, 1, 2]], "nearest_image_Å": 13, "means_over_directions_in_r²SCAN": {"optical_permittivity": 2.4, "static_permittivity": 4.5, "mean_longitudinal_optical_phonon_meV": 124}, "masses_of_one_band_and_valley_in_HSE06": {"electron": {"density_of_states": 0.49, "harmonic_mean": 0.49}, "hole": {"density_of_states": 4.2, "harmonic_mean": 3.0}}}, "notes_on_the_results": {"notes_with_values_in_HSE06_unless_they_name_another_method": ["In As_Si–F_O(+1), As has left its site.", "As_Si–F_O(+1) is never the lowest charge (a negative U), by at least 0.06 eV: +2 and 0 are equal at 1.80 eV from the valence band's edge.", "This As_Si–F_O(0) lies 0.08 eV above the lowest that was found at that charge, and so is metastable. The level between the two charges' lowest states is at 1.74 eV from the valence band's edge.", "In As_Si–F_O(0), As has left its site.", "A level that involves a strongly relaxed state can depend on the cell. "]}, "run_times": ["HSE06 relaxation and search for lower electronic states in our DFT code, 4 runs (144 atoms): 24 to 26 s each on one H100.", "HSE06 in our DFT code: both charges' relaxations, the points of both curves, and the searches for lower electronic states (144 atoms): 123 s on one H100.", "HSE06 relaxation of the perfect supercell, and band edges in the primitive cell, in our DFT code (144 atoms): 15 s on one H200.", "HSE06 electron–phonon couplings with the band edges in our DFT code (144 atoms): 113 s on one H100.", "DD-r²SCAN in our DFT code: both charges' relaxations, the points of both curves, and the searches for lower electronic states (144 atoms): 248 s on one H100.", "DD-r²SCAN relaxation of the perfect supercell, and band edges in the primitive cell, in our DFT code (144 atoms): 16 s on one H200.", "HISS in our DFT code: both charges' relaxations, the points of both curves, and the searches for lower electronic states (144 atoms): 180 s on one H100.", "HISS relaxation of the perfect supercell, and band edges in the primitive cell, in our DFT code (144 atoms): 24 s on one H200.", "r²SCAN in our DFT code: both charges' relaxations, the points of both curves, and the searches for lower electronic states (144 atoms): 605 s on 32 vCPUs (AMD EPYC 9755).", "r²SCAN relaxation of the perfect supercell, and band edges in the primitive cell, in our DFT code (144 atoms): 10 s on 32 vCPUs (AMD EPYC)."]}